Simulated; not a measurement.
{"formula": "NbMnAl", "space_group": "Imma", "property": "Bader charges", "method": {"name": "r²SCAN, with Bader's analysis of the density", "program": "our DFT code", "known_error": "In our tests on over 100 crystals, our DFT code's and VASP's mean charges of an element differed by 0.01 e in the median, and by about 0.3 e at most, in perchlorates, where our DFT code's match a calculation with all the electrons."}, "notes": ["A Bader charge is not an oxidation state: in a salt it's usually smaller, and in an alloy it also counts how the atoms share the space.", "Our own script averages the atoms' charges, and gives any maximum of the density on a bond between two like atoms of a non-metal or metalloid to those atoms.", "Electrons between the atoms, as in an electride, count as an atom's unless the density has a maximum there.", "The remaining notes are on the crystal's structure and ground state.", "r²SCAN can give a metal moments that are too large, or that the real one lacks, and can choose the wrong order.", "r²SCAN's large moments on Mn made several metals' volumes over 5% too large in our tests."], "values": {"mean_charges_e": {"Nb": 0.48, "Mn": -1.2, "Al": 0.72}, "mean_basin_volumes_Å3": {"Nb": 17.4, "Mn": 17.8, "Al": 10.8}}, "structure": {"cell": {"a": 4.94, "b": 5.176, "c": 7.179}, "sites": [["Nb", "4e", 0, 0.25, 0.6313], ["Mn", "4c", 0.25, 0.25, 0.25], ["Al", "4a", 0, 0, 0]], "relaxed_in": "r²SCAN", "starting_structure": "a calculated one from the Alexandria database"}, "ground_state": {"method": "r²SCAN", "program": "our DFT code", "energy_above_hull_meV_per_atom": 0, "magnetic_order": "antiferromagnetic"}, "run_times": {"this_property": ["Our DFT code, r²SCAN single point with Bader charges (12 atoms, 480 k-points, spin-polarised): 25 s on 16 vCPUs (AMD EPYC)."]}}